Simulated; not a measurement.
{"formula": "Ca2PdF6", "space_group": "P4_2/mnm", "property": "magnetic ground state among collinear orders", "method": {"name": "r²SCAN", "program": "dft", "known_error": "On insulators without a U in our tests, it told rightly whether a magnet has a net moment or is an antiferromagnet in 124 of 135, missed measured ordered moments by 0.4 μB on average, and gave an order to 9 of 22 that really have none. Its competing phases and elements may have used any of our builds. Put on one zero, their energies agreed within 0.13 meV per atom in nine of ten, but about one magnetic run in fifty ended in another state."}, "notes": ["The moments are spins alone, and a site's is that within a sphere whose radius is about 0.4 of its atom's shortest bond.", "A label such as F1 counts that element's sites, in the structure's order."], "caution": "Some of these results are doubtful; see the notes after them.", "values": {"magnetic_order": "antiferromagnetic", "kind_of_order_is_decided_in_this_method": true, "net_moment_μB_per_formula_unit": 0.0, "site_moments_μB": {"Pd": [1.45, -1.45], "F1": [0.06, -0.06], "F2": [0.07, -0.07]}, "list_of_orders": [{"order": "the ground state's order (spins opposed in half of the Pd–Pd pairs at 5.11 Å and half at 6.38 Å)", "energy_meV_per_magnetic_atom": -1.2}, {"order": "parallel spins", "energy_meV_per_magnetic_atom": 0}, {"order": "spins opposed in none of the Pd–Pd pairs at 5.11 Å and half at 6.38 Å", "energy_meV_per_magnetic_atom": 0.0}, {"order": "spins opposed in all of the Pd–Pd pairs at 5.11 Å and half at 6.38 Å", "energy_meV_per_magnetic_atom": 0.1}]}, "structure": {"cell": {"a": 5.111, "c": 10.52}, "sites": [["Ca", "4e", 0, 0, 0.334], ["Pd", "2a", 0, 0, 0], ["F", "4f", 0.3013, 0.3013, 0], ["F", "8j", 0.3096, 0.3096, 0.337]], "relaxed_in": "r²SCAN", "starting_structure": "a calculated one from the Alexandria database"}, "ground_state": {"method": "r²SCAN", "program": "dft", "energy_above_hull_meV_per_atom": 69}, "notes_on_the_results": {"notes": ["By their coarse meshes of k-points, the list's energies can be several meV off.", "Another structure of this formula, one built by analogy with a form of Ba₂PdF₆, in space group Cmce, lies 59 meV per atom below the crystal.", "Spins are opposed in half of the Pd–Pd pairs at 5.11 Å and in half at 6.38 Å. The spins form (100) layers 2.6 Å apart, two up and two down.", "This is the lowest state found from six collinear starts. The list's distances and energies, per Pd, are from rougher runs with fewer k-points, on the structure relaxed from parallel spins. With the full k-points, and relaxed only where that promised a gain, this state lies 1.2 meV per Pd below parallel spins. Relaxing this order promised next to no gain, so its structure is the one to which the parallel start relaxed. The list leaves out further states, from +0.1 up.", "Without a U, the gap in r²SCAN of a compound with moments on an open d shell can be several times too narrow."]}}